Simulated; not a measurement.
{"formula": "AgVO3", "space_group": "Cm", "property": "Raman spectrum", "method": {"name": "harmonic modes at Γ, from force constants, Born charges and Raman tensors by perturbation theory in r²SCAN, with Placzek's formula for a powder's areas at 532 nm and 300 K, off resonance", "program": "The DFT code, with our own scripts for the modes, their symmetries and their areas", "known_error": "In our tests on 40 insulators, half of 110 measured Raman lines were met within 1.4%, and nine in ten within 7%; the line of largest area was the one that is measured strongest in 8 of 10 crystals (whose spectra we took from memory), and no efficiency was set against a measured one."}, "notes": ["Strongest means of largest area. Widths aren't calculated, and a narrow line may stand taller.", "Only a few kinds of bond are examined in naming a mode's motion, so it may also stretch others.", "The remaining notes are on the crystal's structure and ground state.", "r²SCAN puts Cu's and Ag's filled d levels too high, so such a compound's gap is typically 0.8 to 1.5 eV too narrow, and can close."], "caution": "Some of these results are doubtful; see the notes after them.", "values": {"lines_allowed_by_symmetry": 57, "strongest_line_cm-1": 894, "strongest_line_percent_of_area": 21, "strongest_line_efficiency_1e-9_per_cm_per_sr": 3700, "total_efficiency_1e-9_per_cm_per_sr": 18000, "lines": [{"frequency_cm-1": 50, "symmetry": "A″", "area_percent_of_strongest": null, "kinetic_energy_and_motion": "Ag 95%"}, {"frequency_cm-1": 54, "symmetry": "A′", "area_percent_of_strongest": 2, "kinetic_energy_and_motion": "Ag 79%"}, {"frequency_cm-1": 59, "symmetry": "A′", "area_percent_of_strongest": 2, "kinetic_energy_and_motion": "Ag 71%, O 18%"}, {"frequency_cm-1": 65, "symmetry": "A′", "area_percent_of_strongest": 2, "kinetic_energy_and_motion": "Ag 92%"}, {"frequency_cm-1": 66, "symmetry": "A″", "area_percent_of_strongest": "<1", "kinetic_energy_and_motion": "Ag 92%"}, {"frequency_cm-1": 69, "symmetry": "A′", "area_percent_of_strongest": 11, "kinetic_energy_and_motion": "Ag 83%"}, {"frequency_cm-1": 77, "symmetry": "A″", "area_percent_of_strongest": "<1", "kinetic_energy_and_motion": "Ag 91%"}, {"frequency_cm-1": 79, "symmetry": "A′", "area_percent_of_strongest": 7, "kinetic_energy_and_motion": "Ag 54%, O 28%, V 18%"}, {"frequency_cm-1": 83, "symmetry": "A′", "area_percent_of_strongest": 5, "kinetic_energy_and_motion": "Ag 46%, O 32%, V 22%"}, {"frequency_cm-1": 88, "symmetry": "A′", "area_percent_of_strongest": "<1", "kinetic_energy_and_motion": "Ag 81%"}, {"frequency_cm-1": 100, "symmetry": "A″", "area_percent_of_strongest": 2, "kinetic_energy_and_motion": "V 60%, O 38%"}, {"frequency_cm-1": 107, "symmetry": "A″", "area_percent_of_strongest": "<1", "kinetic_energy_and_motion": "Ag 46%, V 35%, O 18%"}, {"frequency_cm-1": 119, "symmetry": "A′", "area_percent_of_strongest": "<1", "kinetic_energy_and_motion": "Ag 53%, O 30%, V 17%"}, {"frequency_cm-1": 134, "symmetry": "A′", "area_percent_of_strongest": 3, "kinetic_energy_and_motion": "V 38%, O 34%, Ag 28%"}, {"frequency_cm-1": 143, "symmetry": "A′", "area_percent_of_strongest": "<1", "kinetic_energy_and_motion": "Ag 57%, O 25%, V 18%"}, {"frequency_cm-1": 162, "symmetry": "A′", "area_percent_of_strongest": 4, "kinetic_energy_and_motion": "O 44%, V 40%, Ag 16%"}, {"frequency_cm-1": 170, "symmetry": "A″", "area_percent_of_strongest": 17, "kinetic_energy_and_motion": "V 64%, O 35%"}, {"frequency_cm-1": 170, "symmetry": "A′", "area_percent_of_strongest": 2, "kinetic_energy_and_motion": "V 46%, O 42%"}, {"frequency_cm-1": 182, "symmetry": "A″", "area_percent_of_strongest": "<1", "kinetic_energy_and_motion": "V 79%, O 16%"}, {"frequency_cm-1": 185, "symmetry": "A′", "area_percent_of_strongest": 3, "kinetic_energy_and_motion": "O 84%"}, {"frequency_cm-1": 208, "symmetry": "A′", "area_percent_of_strongest": "<1", "kinetic_energy_and_motion": "O 75%, V 18%"}, {"frequency_cm-1": 215, "symmetry": "A″", "area_percent_of_strongest": "<1", "kinetic_energy_and_motion": "O 94%"}, {"frequency_cm-1": 229, "symmetry": "A′", "area_percent_of_strongest": 5, "kinetic_energy_and_motion": "O 74%, V 24%"}, {"frequency_cm-1": 240, "symmetry": "A′", "area_percent_of_strongest": 3, "kinetic_energy_and_motion": "O 71%, V 27%"}, {"frequency_cm-1": 246, "symmetry": "A″", "area_percent_of_strongest": 6, "kinetic_energy_and_motion": "O 94%"}, {"frequency_cm-1": 252, "symmetry": "A′", "area_percent_of_strongest": 3, "kinetic_energy_and_motion": "O 74%, V 24%"}, {"frequency_cm-1": 255, "symmetry": "A″", "area_percent_of_strongest": 27, "kinetic_energy_and_motion": "O 74%, V 24%"}, {"frequency_cm-1": 264, "symmetry": "A′", "area_percent_of_strongest": 1, "kinetic_energy_and_motion": "O 59%, V 36%"}, {"frequency_cm-1": 271, "symmetry": "A″", "area_percent_of_strongest": 13, "kinetic_energy_and_motion": "O 81%, V 18%"}, {"frequency_cm-1": 292, "symmetry": "A″", "area_percent_of_strongest": 13, "kinetic_energy_and_motion": "O 81%, V 16%"}, {"frequency_cm-1": 297, "symmetry": "A′", "area_percent_of_strongest": "<1", "kinetic_energy_and_motion": "O 85%"}, {"frequency_cm-1": 299, "symmetry": "A″", "area_percent_of_strongest": 4, "kinetic_energy_and_motion": "O 82%, V 16%"}, {"frequency_cm-1": 304, "symmetry": "A″", "area_percent_of_strongest": 6, "kinetic_energy_and_motion": "O 85%"}, {"frequency_cm-1": 317, "symmetry": "A″", "area_percent_of_strongest": 2, "kinetic_energy_and_motion": "O 86%"}, {"frequency_cm-1": 334, "symmetry": "A′", "area_percent_of_strongest": 18, "kinetic_energy_and_motion": "O 94%"}, {"frequency_cm-1": 351, "symmetry": "A′", "area_percent_of_strongest": 5, "kinetic_energy_and_motion": "O 88%"}, {"frequency_cm-1": 361, "symmetry": "A′", "area_percent_of_strongest": "<1", "kinetic_energy_and_motion": "O 96%"}, {"frequency_cm-1": 392, "symmetry": "A′", "area_percent_of_strongest": 7, "kinetic_energy_and_motion": "O 85%"}, {"frequency_cm-1": 397, "symmetry": "A′", "area_percent_of_strongest": 1, "kinetic_energy_and_motion": "O 74%, V 25%"}, {"frequency_cm-1": 414, "symmetry": "A′", "area_percent_of_strongest": "<1", "kinetic_energy_and_motion": "O 87%"}, {"frequency_cm-1": 443, "symmetry": "A′", "area_percent_of_strongest": 5, "kinetic_energy_and_motion": "O 89%"}, {"frequency_cm-1": 463, "symmetry": "A′", "area_percent_of_strongest": "<1", "kinetic_energy_and_motion": "O 76%, V 23%"}, {"frequency_cm-1": 474, "symmetry": "A′", "area_percent_of_strongest": 3, "kinetic_energy_and_motion": "O 76%, V 24%"}, {"frequency_cm-1": 485, "symmetry": "A′", "area_percent_of_strongest": 3, "kinetic_energy_and_motion": "O 84%, V 16%"}, {"frequency_cm-1": 490, "symmetry": "A″", "area_percent_of_strongest": "<1", "kinetic_energy_and_motion": "O 89%; stretches V–O"}, {"frequency_cm-1": 506, "symmetry": "A′", "area_percent_of_strongest": 2, "kinetic_energy_and_motion": "O 86%"}, {"frequency_cm-1": 507, "symmetry": "A″", "area_percent_of_strongest": 12, "kinetic_energy_and_motion": "O 91%; stretches V–O"}, {"frequency_cm-1": 675, "symmetry": "A″", "area_percent_of_strongest": 1, "kinetic_energy_and_motion": "O 97%; stretches V–O"}, {"frequency_cm-1": 698, "symmetry": "A″", "area_percent_of_strongest": 15, "kinetic_energy_and_motion": "O 97%; stretches V–O"}, {"frequency_cm-1": 732, "symmetry": "A′", "area_percent_of_strongest": 28, "kinetic_energy_and_motion": "O 73%, V 27%; stretches V–O"}, {"frequency_cm-1": 768, "symmetry": "A′", "area_percent_of_strongest": "<1", "kinetic_energy_and_motion": "O 77%, V 23%; stretches V–O"}, {"frequency_cm-1": 807, "symmetry": "A′", "area_percent_of_strongest": 2, "kinetic_energy_and_motion": "O 76%, V 24%; stretches V–O"}, {"frequency_cm-1": 819, "symmetry": "A′", "area_percent_of_strongest": 37, "kinetic_energy_and_motion": "O 82%, V 18%; stretches V–O"}, {"frequency_cm-1": 843, "symmetry": "A′", "area_percent_of_strongest": 15, "kinetic_energy_and_motion": "O 74%, V 26%; stretches V–O"}, {"frequency_cm-1": 855, "symmetry": "A′", "area_percent_of_strongest": 9, "kinetic_energy_and_motion": "O 77%, V 23%; stretches V–O"}, {"frequency_cm-1": 894, "symmetry": "A′", "area_percent_of_strongest": 100, "kinetic_energy_and_motion": "O 74%, V 26%; stretches V–O"}, {"frequency_cm-1": 904, "symmetry": "A′", "area_percent_of_strongest": 66, "kinetic_energy_and_motion": "O 80%, V 20%; stretches V–O"}], "optical_modes_by_where_symmetry_allows_them": {"Raman and infrared": "38A′ + 19A″"}, "mean_electronic_permittivity": 6.15}, "structure": {"cell": {"a": 18.106, "b": 3.553, "c": 8.012, "beta": 104.64}, "sites": [["Ag", "2a", 0, 0, 0], ["Ag", "2a", 0.0988, 0, 0.7311], ["Ag", "2a", 0.2973, 0, 0.9079], ["Ag", "2a", 0.5508, 0, 0.3697], ["V", "2a", 0.2294, 0, 0.4303], ["V", "2a", 0.4205, 0, 0.6383], ["V", "2a", 0.6772, 0, 0.0944], ["V", "2a", 0.8719, 0, 0.3021], ["O", "2a", 0.1428, 0, 0.4645], ["O", "2a", 0.2005, 0, 0.1529], ["O", "2a", 0.2894, 0, 0.6247], ["O", "2a", 0.3601, 0, 0.3651], ["O", "2a", 0.4279, 0, 0.8517], ["O", "2a", 0.5129, 0, 0.6302], ["O", "2a", 0.5852, 0, 0.104], ["O", "2a", 0.6712, 0, 0.8814], ["O", "2a", 0.7389, 0, 0.3607], ["O", "2a", 0.8126, 0, 0.1024], ["O", "2a", 0.8989, 0, 0.575], ["O", "2a", 0.9587, 0, 0.27]], "relaxed_in": "r²SCAN", "starting_structure": "a calculated one from the Materials Project"}, "ground_state": {"method": "r²SCAN", "program": "dft", "energy_above_hull_meV_per_atom": 0, "magnetic_order": "none"}, "notes_on_the_results": {"notes": ["Its lines under 50 cm⁻¹ aren't counted among the strongest, in the shares or in the efficiencies. They lie close to the laser's own line, and their areas go nearly as the inverse square of an unsure frequency. As calculated, and in percent of the strongest line above 50 cm⁻¹, the area is 6 at 50 cm⁻¹.", "The line at 904 cm⁻¹ is 66% as strong as the strongest, so the calculation's error could make them change places.", "In the vibration at 894 cm⁻¹, with the largest move of an atom taken as 0.1 Å, the first-order changes of length include −0.10 to +0.13 Å for V–O (1.66 to 1.88 Å long, and changing most at 1.66) and −0.07 to +0.06 Å for Ag–O (2.24 to 2.52 Å long, and changing most at 2.46).", "For the three strongest lines above 50 cm⁻¹, the sites with at least 15% of the kinetic energy are: O12 (34%) and O3 (16%) in the A′ line at 894 cm⁻¹; O3 (45%), O1 (21%) and V1 (15%) in the A′ line at 904 cm⁻¹; O8 (36%) and O5 (18%) in the A′ line at 819 cm⁻¹. An element's sites are numbered in the structure's order.", "With a least direct gap of only 1.75 eV in r²SCAN, the Raman strengths are rough, and in our test a gap of 1.2 eV gave ZnO the wrong strongest line. They grow fast as a gap narrows, so any error in the gap shows in them, and a laser of 2.33 eV that is near the real gap, or above it, gives other strengths, by resonance.", "Polar modes are given at their transverse frequencies, with only the Raman area that is scattered within about 15 cm⁻¹ of those. Their longitudinal and oblique waves scatter at other frequencies, up to 919 cm⁻¹, and are left out of the lines, the total and the shares.", "In its harmonic spectrum, by frozen waves, a mode at Γ or on the zone's boundary is too soft, beside the calculation's noise, to be sure of its frequency or that it's real."]}, "run_times": {"this_property": ["r²SCAN DFPT Γ-point phonons, permittivity and Born charges with their ground state (20 atoms, 80 k-points, further k-points of its own for the field's response): 7 s on one H100 GPU.", "r²SCAN DFPT Raman tensors and χ⁽²⁾ with their ground state (20 atoms, 147 k-points, further k-points of its own for the field's response): 8 s on one H100 GPU.", "Together these used 16 s of an H100."]}}